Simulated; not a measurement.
{"formula": "CoNi2Pt9", "space_group": "P4/mmm", "property": "magnetic ground state among collinear orders", "method": {"name": "r²SCAN", "program": "dft", "known_error": "On metals of V to Ni other than oxides and halides in our tests, it told rightly whether a magnet has a net moment or is an antiferromagnet in 82 of 96, made strong magnets' net moments 14% too large on average, and gave moments to 13 of 22 that have no magnetic order. Its competing phases and elements may have used any of our builds. Put on one zero, their energies agreed within 0.13 meV per atom in nine of ten, but about one magnetic run in fifty ended in another state."}, "notes": ["The moments are spins alone, and a site's is that within a sphere whose radius is about 0.4 of its atom's shortest bond.", "A label such as Pt1 counts that element's sites, in the structure's order.", "The values with spin–orbit coupling rest on a further run, with no atom moved and the spins started along c. All the others leave it out.", "Moments that are too large can reverse the polarisation's sign, as they do in iron.", "r²SCAN puts the magnetic metals Cr, Fe and Co too low in energy beside many of their compounds, so one that has been made can seem unstable, most of all where that element is among its competing phases.", "In our tests r²SCAN made most magnetic metals' net moments too large, a few by over half. A weak moment can be several times too large, and even a large one may not be real."], "caution": "Some of these results are doubtful; see the notes after them.", "structure": {"cell": {"a": 3.858, "c": 11.573}, "sites": [["Co", "1a", 0, 0, 0], ["Ni", "2g", 0, 0, 0.3363], ["Pt", "1c", 0.5, 0.5, 0], ["Pt", "2e", 0, 0.5, 0.5], ["Pt", "2h", 0.5, 0.5, 0.3331], ["Pt", "4i", 0, 0.5, 0.1671]], "relaxed_in": "r²SCAN", "starting_structure": "a calculated one from the Alexandria database"}, "values": {"magnetic_order": "ferromagnetic", "kind_of_order_is_decided_in_this_method": true, "net_moment_μB_per_formula_unit": 6.56, "magnetisation_T": 0.44, "site_moments_μB": {"Co": 2.3, "Ni": 1.03, "Pt1": 0.29, "Pt2": 0.27, "Pt3": 0.27, "Pt4": 0.28}, "spin_polarisation_at_fermi_level_percent": -28, "with_spin_orbit": {"sizes_of_spin_moments_μB": {"Co": 2.29, "Ni": 0.98, "Pt": 0.23}, "net_spin_moment_μB_per_formula_unit": 6.06}, "without_it_on_the_same_k_points": {"sizes_of_spin_moments_μB": {"Co": 2.31, "Ni": 1.04, "Pt": 0.23}, "net_spin_moment_μB_per_formula_unit": 6.19}, "list_of_orders": [{"order": "parallel spins", "energy_meV_per_magnetic_atom": 0}, {"order": "spins opposed in none of the Ni–Ni pairs at 3.79 Å, 1/4 of the Co–Co pairs at 3.86 Å and none of the Co–Ni pairs at 3.90 Å", "energy_meV_per_magnetic_atom": 13.4}, {"order": "spins opposed in all of the Ni–Ni pairs at 3.79 Å, all of the Co–Co pairs at 3.86 Å and all of the Co–Ni pairs at 3.90 Å", "energy_meV_per_magnetic_atom": 16.3}, {"order": "Co opposed to Ni (spins opposed in none of the Ni–Ni pairs at 3.79 Å, none of the Co–Co pairs at 3.86 Å and all of the Co–Ni pairs at 3.90 Å)", "energy_meV_per_magnetic_atom": 39}]}, "ground_state": {"method": "r²SCAN", "program": "dft", "energy_above_hull_meV_per_atom": 10}, "notes_on_the_results": {"notes": ["By their coarse meshes of k-points, the list's energies can be several meV off.", "The polarisation is averaged over about 0.1 eV, and is negative since it favours the minority spin.", "This is the lowest state found from 15 collinear starts. The list's distances and energies, per Co or Ni atom, are from rougher runs with fewer k-points, on the structure relaxed from parallel spins. With the two compared states relaxed and with the full k-points, the best other state of short period (spins opposed in all of the Ni–Ni pairs at 3.79 Å, all of Co–Co at 3.86 Å and all of Co–Ni at 3.90 Å) lies 8.8 meV per Co or Ni atom higher. An order that turns over less often, as with two layers up and two down, or unevenly, as with one spin in four, lies closer to parallel spins, at +7.0 meV per Co or Ni atom with the full k-points, but isn't counted as the best other state. The list leaves out further states, from +30 up."]}}